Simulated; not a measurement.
{"formula": "UH2Br2", "space_group": "C2/m", "property": "relaxed structure and formation energy", "method": {"name": "r²SCAN+rVV10", "program": "dft", "known_error": "On compounds of Pa to Cm in our tests, with or without rVV10, it missed over 50 measured formation enthalpies by 0.07 to 0.08 eV per atom and 147 volumes by 2.2% on average."}, "notes": ["The values with spin–orbit coupling rest on a further run, with no atom moved and the spins started along c. All the others leave it out. With Pa to Cm we haven't tested the coupling's effect on the formation energy against measurement, and it can differ much between functionals and between programs.", "The hull is built from a list of measured and predicted phases of these elements, in the same method. Most of those were relaxed by a learned potential and then loosely by DFT, which in a few left the potential's cell as it was.", "In our tests the cohesive energies of Th to Cm missed by up to 1 eV per atom.", "The formation energy leaves out zero-point energy, which matters with so much hydrogen.", "The formation energy is relative to α-U, H₂ molecules and solid Br₂.", "A partly filled 5f shell has several states in r²SCAN, and a calculation can end in one that is up to 0.1 eV per atom above the lowest, with another gap and another ranking of the magnetic orders. An order of the 5f electrons can distort a crystal far more here than it really does: in our tests it strained a cubic one by 3.5%.", "The moments on uranium are the spins alone, without the orbital moment, which opposes the spin and is usually as large or larger. The real moments on uranium, and their order, may be quite different, or they may vanish.", "Uranium has no stable isotope, so this crystal is radioactive.", "With spin–orbit coupling a gap in r²SCAN+rVV10 is usually too narrow, so it needn't be nearer the real one than the gap without.", "r²SCAN+rVV10 can choose the wrong magnetic order, or give one to a crystal that really has none."], "caution": "Some of these results are doubtful; see the notes after them.", "structure": {"cell": {"a": 6.469, "b": 3.699, "c": 7.838, "beta": 106.85}, "sites": [["U", "2a", 0, 0, 0], ["H", "4i", 0.3524, 0, 0.0577], ["Br", "4i", 0.2391, 0, 0.7121]], "relaxed_in": "r²SCAN+rVV10", "before_relaxation": {"source": "a calculated one from the Alexandria database", "space_group": "R-3m", "cell": {"a": 3.703, "c": 24.654}, "sites": [["U", "3a", 0, 0, 0], ["H", "6c", 0, 0, 0.3151], ["Br", "6c", 0, 0, 0.4205]]}}, "values": {"formation_energy_eV_per_atom": -1.051, "energy_above_hull_meV_per_atom": 43, "cohesive_energy_eV_per_atom": 3.78, "band_gap_eV": 0.58, "gap_is_direct": false, "least_direct_gap_eV": 0.68, "density_g_per_cm3": 7.4, "volume_Å3_per_atom": 17.95, "magnetic_order": "ferromagnetic", "kind_of_order_is_decided_in_this_method": false, "net_moment_μB_per_formula_unit": 2.0, "formation_energy_with_spin_orbit_eV_per_atom": -1.052, "band_gap_with_spin_orbit_eV": 0.42, "dimensions_of_bonding": 2, "is_polar": false, "nearest_neighbours_Å": {"U–H": 2.19, "H–Br": 2.59}, "neighbours": {"U": "6 H at 2.19 Å and 6 Br (4 at 3.03 and 2 at 3.08 Å) [UH₆Br₆ icosahedron]", "H": "3 U at 2.19 Å", "Br": "1 H at 2.59 Å and 3 U (2 at 3.03 and 1 at 3.08 Å)"}, "shortest_distances_of_other_pairs_Å": {"U–U": 3.7}, "lowest_mixture_of_other_formulas": [{"formula": "UHBr2", "space_group": "P6_3/mmc", "share_of_atoms": 0.8, "formation_energy_eV_per_atom": -1.366, "structure_is_from": "OQMD"}, {"formula": "H2", "space_group": "I4/mmm", "share_of_atoms": 0.2, "formation_energy_eV_per_atom": -0.004, "structure_is_from": "the Materials Project"}], "energy_above_that_mixture_meV_per_atom": 43}, "notes_on_the_results": {"notes": ["DFT reaches this structure both by itself and after a learned potential has taken the relaxation's first steps. No distortion of lower symmetry was looked for, except any that an order of spins or orbitals brings, so the crystal may be unstable against one.", "Opposed spins lay about as low or lower in the rougher runs, and that order may not have been relaxed in the structure by which parallel spins then gained, so the kind of order isn't decided.", "The crystal's relaxation began in space group R-3m with 5 atoms in the primitive cell, and didn't keep that symmetry.", "Through its 6 H and 6 Br, U shares faces with 6 U.", "The strongest bonds, judged by their lengths, form layers, and the shortest contact between those is Br–Br at 3.83 Å.", "Another structure of this formula, one from Alexandria in space group R-3m, lies 14 meV per atom above the crystal.", "The starting structure's symmetry leaves electrons in a partly filled degenerate level, so strains that split it were tried too, and led to this state.", "Spin–orbit coupling, which the search of orders leaves out, splits an f shell's levels by itself, so the real crystal may gain nothing by distorting.", "The band gap is indirect, from the zone-boundary point k = (0, 0, 0.5) to a point near k = (0.39, 0, −0.52). Both edges of the gap belong to the majority spin. The least direct gap within one spin lies at a point near k = (0.27, 0, −0.4). r²SCAN puts the filled 5f levels of uranium too high and the empty ones too low, so the real gap may be much wider than r²SCAN's, as it was by 1.5 to 2 eV in our tests of three dioxides. Here k is in the reciprocal axes of the conventional cell.", "Spin–orbit coupling changes the gap by at most a third, and on average narrows the direct gaps by under a third of the least one, so the bands are taken not to be inverted by it."]}, "run_times": {"relaxation_and_ground_state": ["The learned potential PET-OMat, first guess at the structure, which DFT may not use (5 atoms): 7 s on 4 vCPUs (AMD EPYC).", "r²SCAN+rVV10 single point, 21 runs: from 7 s (5 atoms, 242 k-points, light settings) to 3.8 min (20 atoms, 64 k-points, spin-polarised, light settings) on 4 vCPUs, summing to 21 min.", "r²SCAN+rVV10 single point, 3 runs (spin-polarised, light settings): from 24 s (20 atoms, 64 k-points) to 54 s (10 atoms, 128 k-points) on 16 vCPUs (AMD EPYC), summing to 1.7 min.", "r²SCAN+rVV10 relaxation, 8 runs (spin-polarised): from 21 s (5 atoms, 968 k-points, 2 steps) to 12 min (10 atoms, 135 k-points, 27 steps) on 16 vCPUs, summing to 24 min.", "r²SCAN+rVV10 relaxation, 2 runs (5 atoms, spin-polarised): 45 s (400 k-points, 2 steps) and 68 s (200 k-points, 5 steps) on 4 vCPUs.", "r²SCAN+rVV10 relaxation, 2 runs (spin-polarised): 39 s (10 atoms, 240 k-points, 2 steps) and 94 s (20 atoms, 60 k-points, 20 steps) on one H100 GPU.", "r²SCAN+rVV10 single point, with its SCF unconverged (10 atoms, 128 k-points, spin-polarised, light settings): 70 s on 16 vCPUs (AMD EPYC).", "r²SCAN+rVV10 relaxation, with its SCF unconverged (10 atoms, 135 k-points, spin-polarised): 11 s on one H100 GPU.", "r²SCAN+rVV10 relaxation, with its SCF unconverged (10 atoms, 135 k-points, spin-polarised): 95 s on 4 vCPUs (Intel Xeon 6975P-C).", "r²SCAN+rVV10 relaxation, with its SCF unconverged (10 atoms, 240 k-points, spin-polarised): 2.8 min on 16 vCPUs (AMD EPYC).", "r²SCAN+rVV10 single point with band energies, 3 runs (5 atoms, spin-polarised): from 38 s (144 k-points, bands at 18 k-points) to 63 s (400 k-points, bands at 366 k-points) on 4 vCPUs (AMD EPYC), summing to 2.6 min.", "r²SCAN+rVV10+SOC single point with band energies (5 atoms, 144 k-points, bands at 18 k-points): 50 s on 16 vCPUs (AMD EPYC).", "r²SCAN+rVV10+SOC single point with band energies (5 atoms, 144 k-points, with a search for the band edges over many further k-points): 3.0 min on 4 vCPUs (Intel Xeon 6975P-C).", "Together these used 10 vCPU-hours and 2.4 min of an H100."]}}